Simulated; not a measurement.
{"material": "amorphous Ti₃₇Ta₃₃Nb₃₀ oxide", "nominal_atomic_percent": {"Nb": 9.05, "O": 69.83, "Ta": 9.95, "Ti": 11.16}, "how_its_cells_were_made": "The learned potential PET-MAD-S 1.6 cooled 6 melts of about 98 atoms (starting temperature 3700 to 4400 K) at 80 to 98 K/ps, with its pressure corrected to DFT's, to 45% of their starting temperature, and then to 300 K in a few ps. VASP, in r²SCAN+rVV10 without spin, then relaxed each glass's atoms and volume at 0 K. Springs kept the hot anions from pairing. So fast a quench leaves more disorder than a real glass has, and the composition may really crystallise or unmix.", "cell": "Number 5 of 6. One cell's values scatter about the glass's.", "atoms_in_the_cell": {"Nb": 9, "O": 67, "Ta": 9, "Ti": 11}, "structure": {"method": "A learned potential's quench, last relaxed in r²SCAN+rVV10 by our DFT code.", "cubic_cell_side_angstrom": 11.041, "positions_angstrom": {"Nb": [[5.57, 4.54, 9.53], [10.52, 4.19, 7.25], [1.36, 2.01, 9.24], [0.4, 7.69, 0.41], [7.23, 1.34, 9.47], [7.53, 8.18, 5.2], [11.03, 10.42, 2.35], [8.09, 8.84, 1.9], [10.91, 9.82, 8.44]], "O": [[10.49, 0.11, 6.67], [7.0, 5.81, 9.65], [10.16, 8.69, 1.57], [6.2, 7.96, 1.94], [2.82, 10.14, 9.98], [0.25, 0.38, 9.34], [8.59, 9.67, 5.59], [2.76, 1.09, 8.36], [8.19, 1.11, 7.82], [1.07, 9.26, 6.97], [10.94, 2.57, 7.99], [1.86, 6.37, 10.78], [10.86, 0.77, 1.21], [3.43, 7.81, 5.38], [0.46, 8.52, 9.8], [4.05, 10.51, 6.65], [1.09, 6.45, 4.86], [7.24, 3.12, 9.49], [8.67, 4.65, 4.07], [8.93, 10.58, 2.35], [9.22, 9.43, 8.38], [6.36, 3.88, 5.54], [3.66, 8.24, 2.75], [6.46, 6.42, 4.32], [0.21, 4.07, 5.57], [2.16, 3.74, 8.92], [2.12, 1.55, 0.01], [8.22, 6.8, 6.2], [4.2, 10.52, 1.14], [2.1, 0.62, 5.31], [1.34, 6.99, 2.05], [0.27, 5.5, 8.31], [6.36, 1.44, 0.36], [8.46, 7.91, 3.46], [1.16, 9.14, 3.97], [7.68, 5.79, 1.4], [2.9, 5.63, 3.41], [3.02, 4.59, 6.04], [4.34, 10.79, 3.89], [6.71, 0.44, 5.74], [5.01, 3.25, 8.13], [2.09, 3.99, 1.28], [1.95, 0.54, 2.54], [5.21, 5.78, 7.04], [2.07, 3.06, 3.83], [4.02, 5.46, 9.58], [6.74, 10.27, 1.53], [2.65, 6.72, 7.77], [5.93, 8.58, 6.27], [7.71, 2.26, 2.33], [4.56, 6.01, 1.37], [10.09, 6.43, 11.03], [8.69, 4.35, 6.93], [4.22, 2.23, 5.34], [1.35, 9.48, 1.11], [5.31, 3.77, 0.17], [0.11, 3.01, 10.68], [8.98, 1.95, 4.98], [6.32, 9.37, 3.99], [10.53, 3.08, 2.51], [4.42, 8.68, 8.44], [5.95, 4.17, 2.8], [4.36, 2.02, 2.43], [8.58, 0.63, 10.61], [8.04, 8.18, 0.09], [10.63, 0.03, 4.09], [5.61, 0.33, 9.03]], "Ta": [[6.14, 6.0, 2.49], [4.7, 3.72, 6.36], [2.7, 5.69, 1.48], [8.64, 0.51, 6.11], [4.97, 9.47, 2.5], [4.0, 10.58, 8.54], [3.08, 1.51, 3.81], [0.82, 10.38, 5.44], [4.26, 7.4, 7.02]], "Ti": [[7.71, 5.11, 5.53], [8.25, 6.44, 10.84], [1.79, 4.71, 4.75], [9.05, 3.0, 3.46], [2.07, 5.58, 9.03], [7.86, 0.71, 1.23], [2.2, 7.53, 3.99], [2.53, 10.82, 0.59], [5.38, 10.34, 5.42], [5.76, 2.75, 1.64], [0.75, 2.55, 1.14]]}}, "density": {"method": "The volume that VASP's r²SCAN+rVV10 gave after the learned potential's quench.", "known_error": "It was 4% from the measured density (root mean square) in 45 oxide glasses and dense films.", "g_per_cm3": 5.01}, "thermal_conductivity": {"method": "Calculated by the harmonic theory of Allen and Feldman, in r²SCAN+rVV10 without spin, by our plane-wave PAW DFT code. That relaxed the cell's atoms again at its volume, to 0.003 eV/Å, and found its force constants by perturbation theory, at 500 eV and Γ. They were interpolated to 4×4×4 wavevectors, with the long-ranged forces of the Born charges. A mode's diffusivity sums its couplings to the others by the heat flux, and we gave that sum's delta function a Gaussian's standard deviation of 1.2 meV, which is four spacings of the lower half of the modes. The modes have Bose–Einstein statistics, and the structure is frozen at every temperature. Anharmonicity, the long free paths of sound waves, any electrons' heat and a film's interfaces are left out.", "known_error": "It usually reads low, and it failed its check on films. For about 55 bulk oxide glasses at room temperature, it gave a median 0.8 of the measured value, and 0.65 to 1.1 for eight in ten. About a quarter of those were measured as diffusivities, which we multiplied by our own heat capacities. For 19 oxide and nitride films the median was 0.8 too, but that range was 0.5 to 1.6, and it predicted the changes between one laboratory's films no better than assuming none. In–Zn and In–Ga–Zn oxides read 0.45 to 0.75, and no oxide of Hf or Zr could be checked. Other temperatures are nearly unchecked, and the cold values can be much lower still, as Si₃N₄'s was at 100 K.", "at_300_k_w_per_m_k": 0.699, "along_x_y_and_z_at_300_k_w_per_m_k": [0.661, 0.738, 0.697], "by_temperature_w_per_m_k": {"100 K": 0.365, "150 K": 0.49, "200 K": 0.58, "250 K": 0.647, "300 K": 0.699, "400 K": 0.767, "500 K": 0.808, "600 K": 0.833}}, "dielectric_response": {"method": "Perturbation theory in r²SCAN+rVV10 by our DFT code, on a shifted 2×2×2 mesh, with the ions' part from the harmonic modes at Γ. One soft mode can dominate that part in a cell.", "known_error": "These weren't themselves checked against measurements. In 356 oxide cells both constants were a median 2% above those of a method in VASP, whose static constant erred by about 25% against measured oxides. That one was 1.6 to 1.8 times too high for five of nine films with much La or Zr, and only 0.4 to 0.6 of the four highest measured constants, those of Nb₂O₅, SrTa₂O₆, LaLuO₃ and a bismuth borate.", "electronic_dielectric_constant": 4.45, "static_dielectric_constant": 18.9, "mean_born_charges_e": {"Nb": 6.01, "O": -2.48, "Ta": 6.25, "Ti": 5.09}}, "run_times": ["r²SCAN+rVV10 relaxation, perturbation theory with a field and Allen–Feldman sums in our DFT code (96 atoms): 531 s on 16 vCPUs (AMD EPYC)."]}